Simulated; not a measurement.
{"formula": "Co3MnO8", "space_group": "P6_3mc", "property": "band gap and magnetic moments under pressure", "method": {"name": "r²SCAN+U (U = 2.3 eV on Co and 1.7 eV on Mn), from cells of slightly less and more volume with the shape and atoms relaxed, at 0 K", "program": "dft", "known_error": "In our tests of r²SCAN on nine mostly stiff crystals without moments, the gap's dE/d ln V was on average 1.0 eV from the measured one and its dE/dP 7 meV per GPa, though a soft crystal's error per GPa can be many times that, and those tests say nothing of a magnet's slopes."}, "notes": ["The remaining notes are on the crystal's structure and ground state.", "In our tests on oxides, the gap in r²SCAN with a U missed measured ones by 0.5 eV on average, and was about as often too wide as too narrow.", "r²SCAN+U can choose the wrong magnetic order, or give one to a crystal that really has none."], "caution": "Some of these results are doubtful; see the notes after them.", "values": {"gap_slope_with_pressure_meV_per_GPa": -9.4, "gap_slope_with_log_volume_eV": 1.49, "least_direct_gap_slope_with_log_volume_eV": null, "log_moment_slope_with_log_volume": 0.97, "hydrostatic_bulk_modulus_GPa": 158}, "structure": {"cell": {"a": 5.559, "c": 8.557}, "sites": [["Co", "6c", 0.1673, 0.8327, 0], ["Mn", "2b", "1/3", "2/3", 0.2747], ["O", "2a", 0, 0, 0.1122], ["O", "2b", "1/3", "2/3", 0.8881], ["O", "6c", 0.1651, 0.8349, 0.3943], ["O", "6c", 0.4808, 0.5192, 0.1285]], "relaxed_in": "r²SCAN+U (U = 2.3 eV on Co and 1.7 eV on Mn)", "starting_structure": "a calculated one from the Materials Project"}, "ground_state": {"method": "r²SCAN+U", "program": "dft", "energy_above_hull_meV_per_atom": 153, "band_gap_eV": 1.34, "magnetic_order": "antiferromagnetic"}, "notes_on_the_results": {"notes": ["With 2% less and more volume (steps of 0.02 in ln V), and the shape and atoms relaxed, in the same magnetic order, the pressure changes by +3.32 and −3.02 GPa, which is a bulk modulus of 158 GPa. Each 1% of volume changes a by 0.27% and c by 0.46%.", "The r²SCAN+U gap changes by −31 meV when squeezed and by +28 meV when stretched, so dE/d ln V is 1.49 eV and dE/dP is −9.4 meV per GPa.", "The least direct gap changes by −38 meV when squeezed and by +27 meV when stretched. Those make no single slope. The squeezed side alone gives a dE/d ln V of 1.90 eV and the stretched side 1.36, and neither counts as a result.", "The integral of the spin density's size, which is 0.58 μB per atom, changes by −1.82% when squeezed and by +2.06% when stretched, so d ln m/d ln V is 0.97."]}, "run_times": {"this_property": ["r²SCAN+U relaxation in a fixed cell, 5 runs (24 atoms, 245 k-points, spin-polarised): from 43 s (3 steps) to 93 s (5 steps) on 16 vCPUs (AMD EPYC), summing to 5.4 min.", "r²SCAN+U single point with band energies, 3 runs (24 atoms, 245 k-points, bands at 32 k-points, spin-polarised): 30 to 32 s each on 16 vCPUs (AMD EPYC), summing to 93 s.", "Together these used 1.8 vCPU-hours."]}}